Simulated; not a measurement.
{"material": "MoB on InAlP₂(001)", "family": "metallic compounds on III–V and II–VI semiconductors", "design": {"semiconductor": "InAlP2", "face": "(001)", "contact": "MoB"}, "name": "MoB on InAlP₂(001)", "semiconductor": "InAlP2", "semiconductor_face": "(001)", "contact": "MoB", "contact_structure": "relaxed from COD 9008953", "contact_space_group": "I4_1/amd", "spin": "none, so any magnetic order is left out", "terminating_element": null, "segregated_element": null, "method": "Periodic cells of alternating semiconductor and contact, each with two interfaces and its own orientation of the contact, which takes the strain. The learned potential PET-MAD chose each cell's endings and arrangement. Our DFT code then relaxed all but the semiconductor's middle in r²SCAN (PAW, 480 eV). A barrier joins r²SCAN's Fermi level to the bulk's HSE06 band edges through the electrostatic potential in that middle, with spin–orbit coupling in the valence edge. It and the interface energy are means of the cell's two interfaces. The interface energy is against the bulk semiconductor and the strained contact, whose strain energy is the learned potential's, at the chemical potentials given, which are in the middle of any range that is left free, and against the pure element for any added atoms. That with no reservoir has each cell at the potentials that favour it least, of those that the two crystals allow with the difference between the two mixed elements held as given. A relaxation has settled once its forces are under 0.12 eV/Å and the next step promises under 0.03 eV, or once they are under 0.35 eV/Å and two steps have gained under 0.03 eV.", "check_against_measurements": {"summary": "This method failed its comparison with measurements on such contacts. Against 47 published barriers of cleanly laid contacts on III–V crystals, nearly all pure metals and two on an antimony-covered face, it was 0.30 eV off (root mean square), and 0.19 eV too low on average. The difference between two contacts on one crystal was 0.22 eV off, which is worse than the 0.17 eV of predicting none, though the difference between two semiconductors under one metal did beat that. These compounds, the ordered alloys and interface energies are unchecked. So these values are this method's, and aren't known to be a real contact's.", "properties": {}}, "notes": ["with one cell, the barrier is that of the arrangement found, and another search could give a different one", "every interface is clean and at 0 K; the search lets the outer 3 to 4 Å of each crystal mix, which for a reactive metal can take up most or all of the contact, as that may be only 11 Å thick", "the search is short and can miss the lowest arrangement, and the barriers have no image lowering or band bending", "the k-mesh is shifted to leave out the zone's centre, so states at a band's very edge aren't sampled; a negative barrier means that the Fermi level lies in the band, and its size is rough", "VASP supplied the band edges' small steps from the k-mesh to the true extrema, and the spin–orbit shift", "the two mixed elements' chemical potentials differ as the energies of formation of InP and AlP do, or as nearly as the contact allows", "InAlP₂ is an ordered crystal, which stands for the alloy with equal parts"], "caution": "Some of these results are doubtful; see the notes after them.", "electron_barrier_eV": 1.22, "hole_barrier_eV": 1.01, "hse06_band_gap_eV": 2.23, "interface_energy_J_per_m2": 1.66, "interface_energy_with_no_reservoir_J_per_m2": 1.96, "values_are": "means over the cells", "cells_without_a_result": 0, "barrier_standard_error_eV": 0.14, "barrier_standard_error_is": "from the 0.14 eV by which such a contact's cells usually scatter", "chemical_potentials_against_the_elements_eV": {"In": -0.36, "Al": -1.1, "P": -0.36, "Mo": -0.53, "B": -0.53}, "cells": [{"contact_face": "(001)", "contact_strains_percent": [1.8, 1.8], "area_angstrom2": 80.5, "formula": "Al20B63In20Mo64P47", "electron_barrier_eV": 1.22, "hole_barrier_eV": 1.01, "interface_energy_J_per_m2": 1.66, "k_mesh": [4, 4, 1], "largest_force_eV_per_angstrom": 0.032, "relaxation_settled": true, "thickest_mixed_layer_angstrom": 0.0, "contact_atoms": 127, "contact_atoms_over_3.6_angstrom_from_the_semiconductors": 88, "structure_from_the_learned_potential": {"lattice_angstrom": [[4.012, 8.024, 0.0], [-8.024, 4.012, 0.0], [2.005, -3.039, 41.145]], "species": ["Mo", "Mo", "Mo", "Mo", "Mo", "Mo", "Mo", "Mo", "B", "B", "B", "B", "B", "B", "B", "B", "B", "B", "B", "B", "B", "B", "B", "B", "Mo", "Mo", "Mo", "Mo", "Mo", "Mo", "Mo", "Mo", "P", "P", "P", "P", "P", "P", "In", "In", "In", "In", "In", "P", "P", "P", "P", "P", "Al", "Al", "Al", "Al", "Al", "P", "P", "P", "P", "P", "In", "In", "In", "In", "In", "P", "P", "P", "P", "P", "Al", "Al", "Al", "Al", "Al", "P", "P", "P", "P", "P", "In", "In", "In", "In", "In", "P", "P", "P", "P", "P", "Al", "Al", "Al", "Al", "Al", "P", "P", "P", "P", "P", "In", "In", "In", "In", "In", "P", "P", "P", "P", "P", "Al", "Al", "Al", "Al", "Al", "P", "P", "P", "P", "P", "P", "Mo", "Mo", "Mo", "Mo", "Mo", "Mo", "Mo", "Mo", "B", "B", "B", "B", "B", "B", "B", "B", "B", "B", "B", "B", "B", "B", "B", "Mo", "Mo", "Mo", "Mo", "Mo", "Mo", "Mo", "Mo", "Mo", "Mo", "Mo", "Mo", "Mo", "Mo", "Mo", "Mo", "B", "B", "B", "B", "B", "B", "B", "B", "B", "B", "B", "B", "B", "B", "B", "B", "Mo", "Mo", "Mo", "Mo", "Mo", "Mo", "Mo", "Mo", "Mo", "Mo", "Mo", "Mo", "Mo", "Mo", "Mo", "Mo", "B", "B", "B", "B", "B", "B", "B", "B", "B", "B", "B", "B", "B", "B", "B", "B", "Mo", "Mo", "Mo", "Mo", "Mo", "Mo", "Mo", "Mo"], "cartesian_positions_angstrom": [[-2.518, 8.538, -15.474], [-5.509, 7.535, -15.473], [-3.513, 11.537, -15.464], [-4.516, 4.536, -15.464], [1.508, 6.531, -15.456], [-1.511, 5.528, -15.457], [0.506, 9.553, -15.458], [-0.511, 2.51, -15.457], [-6.524, 5.531, -14.811], [-1.506, 10.54, -14.812], [-0.504, 7.516, -14.798], [0.499, 4.541, -14.795], [-4.51, 9.544, -14.743], [-3.519, 6.525, -14.743], [2.521, 8.527, -14.738], [-2.528, 3.531, -14.738], [-6.02, 4.022, -13.862], [-0.966, 9.044, -13.848], [0.963, 3.012, -13.845], [-4.012, 8.033, -13.811], [-2.009, 2.016, -13.778], [3.024, 6.989, -13.759], [-3.031, 5.068, -13.757], [-0.003, 6.028, -13.734], [1.046, 8.042, -13.072], [-1.046, 4.014, -13.069], [1.997, 4.97, -13.056], [-1.994, 7.087, -13.056], [-2.92, 9.998, -13.049], [-5.105, 6.067, -13.047], [0.02, 0.937, -13.012], [-4.03, 3.094, -13.014], [-4.016, 8.033, -11.79], [0.87, 3.129, -11.776], [-0.876, 8.924, -11.776], [-6.017, 4.017, -11.694], [2.538, 8.268, -11.166], [-2.538, 3.774, -11.161], [-2.02, 6.101, -10.244], [2.013, 5.945, -10.241], [-5.993, 5.92, -9.732], [-2.028, 10.134, -9.726], [-2.01, 2.007, -9.527], [-0.002, 6.022, -8.525], [-3.88, 6.07, -8.345], [-4.144, 9.992, -8.344], [0.062, 2.007, -8.116], [-0.06, 10.039, -8.11], [-0.032, 7.932, -7.029], [0.036, 4.114, -7.031], [-4.009, 8.03, -7.007], [-4.034, 11.977, -6.961], [-3.984, 4.086, -6.963], [-6.014, 4.012, -5.691], [2.018, 4.033, -5.7], [1.97, 8.003, -5.703], [-1.965, 4.033, -5.704], [-2.013, 8.002, -5.7], [-2.006, 10.03, -4.14], [-6.018, 6.018, -4.14], [2.006, 6.018, -4.14], [-2.006, 2.006, -4.14], [-2.006, 6.018, -4.14], [0.0, 10.03, -2.588], [-4.012, 6.018, -2.588], [-4.012, 10.03, -2.588], [0.0, 2.006, -2.588], [0.0, 6.018, -2.588], [-4.012, 4.012, -1.294], [-4.012, 8.024, -1.294], [0.0, 0.0, -1.294], [0.0, 4.012, -1.294], [0.0, 8.024, -1.294], [-6.018, 4.012, 0.0], [2.006, 4.012, 0.0], [2.006, 8.024, 0.0], [-2.006, 4.012, 0.0], [-2.006, 8.024, 0.0], [-2.006, 10.03, 1.552], [-6.018, 6.018, 1.552], [2.006, 6.018, 1.552], [-2.006, 2.006, 1.552], [-2.006, 6.018, 1.552], [0.0, 10.03, 3.104], [-4.012, 6.018, 3.104], [-4.012, 10.03, 3.104], [0.0, 2.006, 3.104], [0.0, 6.018, 3.104], [-4.012, 4.012, 4.398], [-4.012, 8.024, 4.398], [0.0, 0.0, 4.398], [0.0, 4.012, 4.398], [0.0, 8.024, 4.398], [-5.997, 3.979, 5.687], [2.026, 3.963, 5.708], [2.006, 8.018, 5.673], [-2.026, 4.049, 5.708], [-2.025, 8.042, 5.687], [-2.095, 2.012, 7.214], [2.092, 6.001, 7.214], [-2.007, 10.022, 7.278], [-2.106, 6.073, 7.282], [-5.92, 5.949, 7.282], [-0.026, 1.928, 8.644], [0.023, 6.069, 8.646], [-0.049, 9.986, 8.888], [-3.965, 10.05, 8.888], [-4.012, 6.006, 8.983], [-0.002, 3.996, 9.806], [3.719, 8.071, 10.086], [0.289, 7.949, 10.088], [-3.943, 3.859, 10.426], [-4.085, 8.158, 10.43], [-1.752, 3.528, 11.194], [1.745, 4.462, 11.198], [-6.954, 4.951, 11.859], [-1.073, 7.044, 11.863], [2.002, 8.008, 11.866], [-4.016, 6.005, 11.955], [1.044, 5.967, 13.083], [-1.054, 2.026, 13.083], [-5.032, 4.057, 13.128], [-2.025, 5.017, 13.131], [-2.999, 7.946, 13.128], [-6.009, 6.987, 13.132], [-0.017, 8.958, 13.144], [-4.005, 11.066, 13.144], [-2.012, 10.012, 13.741], [-0.007, 3.994, 13.821], [-3.042, 2.968, 13.829], [-4.993, 9.031, 13.829], [-7.056, 4.997, 13.914], [-0.978, 7.006, 13.916], [-4.017, 6.002, 13.968], [-4.52, 2.488, 14.775], [-3.515, 9.514, 14.775], [-1.518, 3.483, 14.796], [1.506, 4.509, 14.796], [0.5, 7.521, 14.836], [-0.512, 0.472, 14.835], [-5.525, 5.472, 14.91], [-2.509, 6.533, 14.91], [2.49, 6.531, 15.485], [-2.498, 1.465, 15.486], [-0.501, 5.492, 15.523], [0.49, 2.504, 15.523], [-6.51, 3.469, 15.539], [-1.523, 8.538, 15.541], [-3.502, 4.492, 15.546], [-4.533, 7.516, 15.547], [-5.521, 5.497, 17.323], [-4.506, 2.485, 17.299], [-1.515, 3.483, 17.3], [-0.507, 0.48, 17.301], [-3.526, 9.519, 17.298], [-2.511, 6.509, 17.323], [0.499, 7.513, 17.302], [1.507, 4.51, 17.299], [0.497, 2.492, 17.991], [-6.522, 3.49, 17.997], [-3.514, 4.496, 18.001], [-2.508, 1.482, 17.986], [2.498, 6.509, 17.986], [-4.521, 7.506, 18.001], [-1.512, 8.512, 17.998], [-0.507, 5.499, 17.991], [-7.027, 4.996, 19.029], [-2.01, 10.012, 19.021], [-3.011, 2.989, 19.024], [2.002, 8.006, 19.023], [-5.022, 9.012, 19.025], [-4.016, 6.0, 19.034], [-1.005, 7.005, 19.029], [-0.004, 3.995, 19.017], [-6.023, 7.008, 19.714], [-5.015, 3.989, 19.714], [-2.006, 4.993, 19.713], [-1.006, 1.99, 19.709], [-4.016, 11.012, 19.71], [-3.015, 8.012, 19.714], [-0.001, 9.012, 19.71], [1.001, 5.999, 19.71], [-0.004, 3.994, 21.488], [-7.025, 4.997, 21.49], [-4.014, 6.001, 21.49], [-3.01, 2.992, 21.488], [2.005, 8.007, 21.488], [-5.017, 9.01, 21.491], [-2.012, 10.012, 21.489], [-1.008, 7.003, 21.487], [-1.006, 1.988, 22.178], [-4.016, 11.014, 22.181], [-5.02, 3.994, 22.176], [-0.004, 9.008, 22.174], [1.0, 5.998, 22.175], [-6.022, 7.002, 22.178], [-3.013, 8.005, 22.179], [-2.01, 4.996, 22.176], [0.498, 2.49, 23.207], [-6.524, 3.492, 23.21], [-3.515, 4.496, 23.206], [-2.511, 1.486, 23.208], [2.503, 6.502, 23.21], [-4.518, 7.503, 23.208], [-1.509, 8.507, 23.207], [-0.504, 5.497, 23.204], [-1.508, 3.496, 23.894], [-0.503, 0.49, 23.893], [-5.521, 5.5, 23.893], [-4.515, 2.493, 23.886], [0.497, 7.504, 23.885], [1.502, 4.495, 23.892], [-3.515, 9.508, 23.894], [-2.509, 6.501, 23.894]]}, "structure_relaxed_in_r2scan": {"lattice_angstrom": [[4.012, 8.024, 0.0], [-8.024, 4.012, 0.0], [2.006, -3.027, 41.137]], "species": ["Mo", "Mo", "Mo", "Mo", "Mo", "Mo", "Mo", "Mo", "B", "B", "B", "B", "B", "B", "B", "B", "B", "B", "B", "B", "B", "B", "B", "B", "Mo", "Mo", "Mo", "Mo", "Mo", "Mo", "Mo", "Mo", "P", "P", "P", "P", "P", "P", "In", "In", "In", "In", "In", "P", "P", "P", "P", "P", "Al", "Al", "Al", "Al", "Al", "P", "P", "P", "P", "P", "In", "In", "In", "In", "In", "P", "P", "P", "P", "P", "Al", "Al", "Al", "Al", "Al", "P", "P", "P", "P", "P", "In", "In", "In", "In", "In", "P", "P", "P", "P", "P", "Al", "Al", "Al", "Al", "Al", "P", "P", "P", "P", "P", "In", "In", "In", "In", "In", "P", "P", "P", "P", "P", "Al", "Al", "Al", "Al", "Al", "P", "P", "P", "P", "P", "P", "Mo", "Mo", "Mo", "Mo", "Mo", "Mo", "Mo", "Mo", "B", "B", "B", "B", "B", "B", "B", "B", "B", "B", "B", "B", "B", "B", "B", "Mo", "Mo", "Mo", "Mo", "Mo", "Mo", "Mo", "Mo", "Mo", "Mo", "Mo", "Mo", "Mo", "Mo", "Mo", "Mo", "B", "B", "B", "B", "B", "B", "B", "B", "B", "B", "B", "B", "B", "B", "B", "B", "Mo", "Mo", "Mo", "Mo", "Mo", "Mo", "Mo", "Mo", "Mo", "Mo", "Mo", "Mo", "Mo", "Mo", "Mo", "Mo", "B", "B", "B", "B", "B", "B", "B", "B", "B", "B", "B", "B", "B", "B", "B", "B", "Mo", "Mo", "Mo", "Mo", "Mo", "Mo", "Mo", "Mo"], "cartesian_positions_angstrom": [[-2.527, 8.532, -15.48], [-5.504, 7.53, -15.48], [-3.509, 11.53, -15.463], [-4.52, 4.531, -15.463], [1.508, 6.513, -15.449], [-1.513, 5.536, -15.449], [0.484, 9.551, -15.456], [-0.49, 2.5, -15.455], [-6.504, 5.532, -14.779], [-1.525, 10.53, -14.781], [-0.51, 7.506, -14.769], [0.504, 4.543, -14.768], [-4.513, 9.54, -14.723], [-3.518, 6.521, -14.723], [2.519, 8.528, -14.734], [-2.524, 3.522, -14.734], [-6.021, 4.02, -13.836], [-0.981, 9.034, -13.818], [0.975, 3.015, -13.817], [-4.015, 8.03, -13.786], [-2.008, 2.013, -13.774], [3.015, 6.997, -13.739], [-3.021, 5.052, -13.737], [-0.002, 6.025, -13.725], [1.048, 8.03, -13.069], [-1.055, 4.02, -13.068], [1.988, 5.0, -13.035], [-1.994, 7.048, -13.036], [-2.968, 10.0, -13.015], [-5.061, 6.061, -13.014], [0.015, 0.936, -13.004], [-4.033, 3.088, -13.006], [-4.014, 8.03, -11.698], [0.838, 3.127, -11.738], [-0.845, 8.923, -11.739], [-6.022, 4.015, -11.636], [2.538, 8.262, -11.137], [-2.545, 3.779, -11.136], [-1.999, 6.114, -10.209], [2.001, 5.928, -10.205], [-5.951, 5.934, -9.737], [-2.069, 10.122, -9.731], [-2.007, 2.009, -9.494], [-0.0, 6.018, -8.503], [-3.875, 6.055, -8.336], [-4.147, 9.992, -8.335], [0.085, 2.002, -8.132], [-0.083, 10.033, -8.128], [-0.036, 7.936, -7.023], [0.037, 4.098, -7.024], [-4.011, 8.023, -6.998], [-4.033, 11.98, -6.957], [-3.989, 4.068, -6.956], [-6.017, 4.013, -5.687], [2.017, 4.029, -5.691], [1.968, 8.01, -5.701], [-1.966, 4.027, -5.701], [-2.016, 8.007, -5.69], [-2.006, 10.03, -4.14], [-6.018, 6.018, -4.14], [2.006, 6.018, -4.14], [-2.006, 2.006, -4.14], [-2.006, 6.018, -4.14], [0.0, 10.03, -2.588], [-4.012, 6.018, -2.588], [-4.012, 10.03, -2.588], [0.0, 2.006, -2.588], [0.0, 6.018, -2.588], [-4.012, 4.012, -1.294], [-4.012, 8.024, -1.294], [0.0, 0.0, -1.294], [0.0, 4.012, -1.294], [0.0, 8.024, -1.294], [-6.018, 4.012, 0.0], [2.006, 4.012, 0.0], [2.006, 8.024, 0.0], [-2.006, 4.012, 0.0], [-2.006, 8.024, 0.0], [-2.006, 10.03, 1.552], [-6.018, 6.018, 1.552], [2.006, 6.018, 1.552], [-2.006, 2.006, 1.552], [-2.006, 6.018, 1.552], [0.0, 10.03, 3.104], [-4.012, 6.018, 3.104], [-4.012, 10.03, 3.104], [0.0, 2.006, 3.104], [0.0, 6.018, 3.104], [-4.012, 4.012, 4.398], [-4.012, 8.024, 4.398], [0.0, 0.0, 4.398], [0.0, 4.012, 4.398], [0.0, 8.024, 4.398], [-5.997, 3.998, 5.695], [2.025, 3.966, 5.709], [2.006, 8.022, 5.676], [-2.025, 4.055, 5.709], [-2.027, 8.034, 5.695], [-2.096, 2.019, 7.207], [2.094, 6.001, 7.208], [-2.007, 10.028, 7.259], [-2.12, 6.066, 7.295], [-5.905, 5.965, 7.295], [-0.025, 1.938, 8.644], [0.022, 6.075, 8.646], [-0.048, 9.993, 8.873], [-3.966, 10.057, 8.874], [-4.013, 6.013, 9.042], [-0.002, 4.006, 9.796], [3.756, 8.072, 10.068], [0.251, 7.965, 10.069], [-3.966, 3.838, 10.422], [-4.06, 8.185, 10.422], [-1.761, 3.526, 11.184], [1.758, 4.479, 11.183], [-6.924, 4.931, 11.816], [-1.102, 7.086, 11.816], [2.004, 8.014, 11.818], [-4.014, 6.009, 11.915], [1.039, 5.966, 13.09], [-1.043, 2.038, 13.09], [-5.018, 4.05, 13.136], [-2.021, 5.026, 13.112], [-3.01, 7.964, 13.137], [-6.006, 6.989, 13.112], [-0.005, 8.974, 13.138], [-4.01, 11.065, 13.138], [-2.008, 10.019, 13.717], [-0.002, 4.002, 13.796], [-3.02, 2.969, 13.816], [-5.007, 9.046, 13.815], [-7.052, 5.01, 13.899], [-0.975, 7.005, 13.899], [-4.013, 6.007, 13.942], [-4.519, 2.489, 14.759], [-3.509, 9.525, 14.76], [-1.506, 3.493, 14.787], [1.502, 4.51, 14.786], [0.537, 7.535, 14.798], [-0.54, 0.468, 14.798], [-5.525, 5.478, 14.893], [-2.503, 6.536, 14.894], [2.49, 6.549, 15.507], [-2.495, 1.453, 15.508], [-0.494, 5.518, 15.526], [0.492, 2.485, 15.527], [-6.526, 3.477, 15.544], [-1.499, 8.537, 15.544], [-3.496, 4.495, 15.55], [-4.534, 7.517, 15.551], [-5.525, 5.498, 17.31], [-4.517, 2.496, 17.288], [-1.508, 3.488, 17.286], [-0.504, 0.481, 17.291], [-3.514, 9.52, 17.288], [-2.504, 6.515, 17.311], [0.502, 7.519, 17.292], [1.505, 4.516, 17.285], [0.502, 2.496, 17.995], [-6.52, 3.497, 18.003], [-3.509, 4.504, 17.999], [-2.506, 1.488, 17.992], [2.502, 6.514, 17.992], [-4.519, 7.51, 17.999], [-1.508, 8.516, 18.003], [-0.507, 5.505, 17.995], [-7.024, 5.004, 19.025], [-2.008, 10.018, 19.022], [-3.008, 2.996, 19.014], [2.004, 8.012, 19.016], [-5.021, 9.017, 19.017], [-4.014, 6.007, 19.023], [-1.003, 7.008, 19.022], [-0.001, 4.0, 19.005], [-6.019, 7.009, 19.714], [-5.014, 4.003, 19.713], [-2.01, 5.003, 19.714], [-1.001, 1.993, 19.713], [-4.014, 11.02, 19.711], [-3.015, 8.01, 19.717], [-0.001, 9.015, 19.716], [0.998, 6.007, 19.71], [-0.004, 4.001, 21.488], [-7.022, 4.997, 21.497], [-4.012, 6.005, 21.494], [-3.012, 2.998, 21.49], [2.005, 8.009, 21.497], [-5.016, 9.021, 21.494], [-2.01, 10.022, 21.497], [-1.005, 7.009, 21.494], [-1.006, 1.993, 22.187], [-4.015, 11.022, 22.193], [-5.018, 4.001, 22.181], [-0.001, 9.014, 22.184], [1.003, 6.006, 22.179], [-6.02, 7.009, 22.18], [-3.012, 8.014, 22.188], [-2.008, 5.004, 22.178], [0.502, 2.496, 23.21], [-6.523, 3.496, 23.215], [-3.514, 4.501, 23.205], [-2.508, 1.493, 23.211], [2.506, 6.509, 23.215], [-4.52, 7.511, 23.211], [-1.508, 8.514, 23.211], [-0.502, 5.505, 23.203], [-1.505, 3.504, 23.91], [-0.498, 0.496, 23.914], [-5.516, 5.507, 23.906], [-4.52, 2.498, 23.905], [0.501, 7.506, 23.905], [1.496, 4.498, 23.904], [-3.518, 9.513, 23.912], [-2.509, 6.506, 23.91]]}}], "notes_on_the_results": {"notes": ["in cell 1 the two interfaces together are rich in the semiconductor's anions, as the search could choose among a face's endings and add atoms; a real contact with fewer to draw on could have another barrier", "the search could add or remove atoms at the chemical potentials given, as if from a reservoir, and the interface energy includes what that gained; had the two crystals been their only source, with pure elements left over or the alloy's proportions shifted, the same cells would give 1.96 J/m², or less if those elements reacted in turn", "along (001) this ordered alloy is a stack of pure planes, and the search tried only three of each face's four endings, so which parent compound's layer meets the contact, and a surplus of up to a plane, may come from that limit or from only a slight preference"]}, "run_times": ["structure search with the learned potential PET-MAD, 3 runs (214 to 305 atoms): 1,150 to 1,544 s each on 16 vCPUs (AMD EPYC).", "r²SCAN relaxation in our DFT code (214 atoms): 292 s on 16 vCPUs (AMD EPYC).", "r²SCAN single point in our DFT code (214 atoms): 556 s on 60 vCPUs (Intel Xeon)."]}